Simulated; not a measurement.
{"formula": "Ba6BiSe2I3", "space_group": "C2/m", "property": "Bader charges", "method": {"name": "r²SCAN+rVV10, with Bader's analysis of the density", "program": "our DFT code", "known_error": "In our tests on over 100 crystals, our DFT code's and VASP's mean charges of an element differed by 0.01 e in the median, and by about 0.3 e at most, in perchlorates, where our DFT code's match a calculation with all the electrons."}, "notes": ["A Bader charge is not an oxidation state: in a salt it's usually smaller, and in an alloy it also counts how the atoms share the space.", "Our own script averages the atoms' charges, and gives any maximum of the density on a bond between two like atoms of a non-metal or metalloid to those atoms.", "Electrons between the atoms, as in an electride, count as an atom's unless the density has a maximum there.", "The values leave out spin–orbit coupling."], "structure": {"cell": {"a": 8.368, "b": 14.496, "c": 8.536, "beta": 109.08}, "sites": [["Ba", "4i", 0.2715, 0, 0.7802], ["Ba", "8j", 0.2464, 0.1721, 0.2225], ["Bi", "2a", 0, 0, 0], ["Se", "4g", 0, 0.3328, 0], ["I", "2d", 0, 0.5, 0.5], ["I", "4h", 0, 0.162, 0.5]], "relaxed_in": "r²SCAN+rVV10", "starting_structure": "a calculated one from the Alexandria database"}, "values": {"mean_charges_e": {"Ba": 1.29, "Bi": -1.86, "Se": -1.54, "I": -0.93}, "mean_basin_volumes_Å3": {"Ba": 30.7, "Bi": 58.5, "Se": 43.8, "I": 53.0}}, "ground_state": {"method": "r²SCAN+rVV10", "program": "our DFT code", "energy_above_hull_meV_per_atom": 1, "magnetic_order": "none"}, "run_times": {"this_property": ["Our DFT code, r²SCAN+rVV10 single point with Bader charges (12 atoms, 192 k-points): 39 s on 16 vCPUs (Intel Xeon)."]}}